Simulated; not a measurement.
{"formula": "BaCuMgSe3", "space_group": "Cmcm", "property": "orbital make-up of the electronic states", "method": {"name": "r²SCAN, with Löwdin's projections of the states", "program": "our DFT code", "known_error": "In our tests on 61 crystals, our DFT code and VASP agreed within 0.05 eV on a centre and 1 point on a share nine times in ten, but another choice of orbitals often changes a share by 10 to 60% of itself, and typically moves a centre by 0.1 eV, or by 0.3 for an early metal's d and 0.7 for a metal's p."}, "notes": ["Our DFT code projects the states on free atoms' orbitals, made orthogonal by Löwdin's method, and our own script averages over energy, so counts and shares are approximate.", "A shell's centre is the mean energy of the middle 80% of its filled states, over all its element's atoms, and its marks are the means around their 10% and 90% points. Its count includes its share of the bonds, so a formally empty shell has one too.", "Energies are from the Fermi level, and states are counted down to −12 eV, or −17 for Ba 5p and Se 4p. A shell may have gaps between its marks, so its centre is a mean and needn't be a level. Weight in a distant band can pull a mark far out, and the centre too.", "Densities of states are of both spins, and are converged to about 5%, except beside narrow peaks and in dips. Those at the Fermi level are averaged over about 0.1 eV, so beside a steep edge they take in its tail.", "The rest of the states lies in shells that aren't named, such as most elements' outer s, or in no orbital, as between the atoms. Most metals' empty p shells aren't projected on, so their neighbours' counts and shares take in part of that weight.", "The empty d shell of Ba is projected on for the shares, and not for the counts.", "The d shell of Ba is wide enough to take in part of the neighbours' states, so its weight at the Fermi level can be too high.", "These states are calculated without spin–orbit coupling, which would split Ba 5p and Se 4p."], "structure": {"cell": {"a": 4.118, "b": 13.56, "c": 10.428}, "sites": [["Ba", "4c", 0, 0.2506, 0.25], ["Cu", "4c", 0, 0.5359, 0.25], ["Mg", "4a", 0, 0, 0], ["Se", "4c", 0, 0.9433, 0.25], ["Se", "8f", 0, 0.3681, 0.5549]], "relaxed_in": "r²SCAN", "starting_structure": "a calculated one from the Alexandria database"}, "values": {"filled_shells": {"Ba 5p": {"electrons_per_atom": 6.0, "centre_eV": -12.62, "lower_mark_eV": -13.4, "upper_mark_eV": -11.7}, "Cu 3d": {"electrons_per_atom": 9.6, "centre_eV": -2.25, "lower_mark_eV": -3.4, "upper_mark_eV": -0.6}, "Se 4p": {"electrons_per_atom": 5.2, "centre_eV": -2.17, "lower_mark_eV": -4.2, "upper_mark_eV": -0.4}}, "states_at_the_fermi_level_per_eV_per_atom": 0.66, "mean_states_per_eV_per_atom_in_ranges_from_the_fermi_level": {"−1.5 to 0 eV": 1.02, "−0.3 to 0 eV": 0.85, "0 to 0.3 eV": 0.5, "0 to 1.5 eV": 0.11}, "shares_at_the_fermi_level_percent": {"Se 4p": 68, "Cu 3d": 25, "Ba 5d": 3, "the rest": 3}, "states_at_the_fermi_level_per_eV_per_atom_of_its_element": {"Ba 5d": 0.13, "Cu 3d": 1.01, "Se 4p": 0.9}}, "ground_state": {"method": "r²SCAN", "program": "our DFT code", "energy_above_hull_meV_per_atom": 71, "magnetic_order": "none"}, "notes_on_the_results": {"notes": ["Within 1.5 eV of the Fermi level the density of states, per eV and atom and averaged over about 0.1 eV, is highest (1.35) at −1.25 eV. It stays above half of that from −1.88 to −0.03 eV, which reaches beyond those 1.5 eV. Within 1.5 eV of the Fermi level it is lowest (0.000) at the upper end of that range."]}, "run_times": {"this_property": ["Our DFT code, r²SCAN single point with density of states, 2 runs (12 atoms, 324 k-points, 2,023-point k-mesh for the density of states): 62 to 68 s each on 16 vCPUs (AMD EPYC).", "Of these, the runs added for the analysis of the shells (methods run: r²SCAN) used 18 vCPU-minutes.", "Of these, the runs added for the analysis of the Fermi level (methods run: r²SCAN) used 17 vCPU-minutes.", "A calculation may also rest on runs that weren't added for it."]}}